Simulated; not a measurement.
{"what": "The passage of one Na atom through monolayer 1H-WSe₂ with no defect, at 2% biaxial tension.", "series": ["Metals through monolayer 1H-WSe₂ with no defect, at 2% biaxial tension (the metal changes)", "Na through monolayer 1H-WSe₂ with no defect, under biaxial tension (the strain changes)"], "method": "Plane-wave PAW DFT in our DFT code, with a smooth cutoff about 450 eV, Gaussian smearing of 0.01 eV, a dipole correction and a search for lower electronic states at each minimum and top. Structures, and every value that names no other method, are from r²SCAN+rVV10 on Γ alone, at its own lattice constant. The values of HSE06+rVV10, rev-vdW-DF2, RPBE are single points at those structures, and not their own minima or saddles. HSE06's rVV10 has our DFT code's own fitted damping. RPBE has no dispersion. VASP 6.6.1 repeated r²SCAN+rVV10's single points with its own PAW datasets, at 600 eV. Each value under energies includes the change that r²SCAN+rVV10 gave on a Γ-centred 3×3 k-mesh. The periodic cell is neutral, with one guest, and the sheet free-standing, with no substrate, metal film or field. Energies are static, with no zero-point or thermal terms, and with collinear spin and no spin–orbit coupling.", "search": "The learned potential PET-MAD-S 1.6 proposed the structures: it dropped the atom on up to ten spots of each face (or of one, where they're alike) and put it at 16 random places in the sheet, all within 2.5 Å of the cell's middle, and relaxed 6 ways through, of which 2 had their minima relaxed in DFT. The minima and tops given here were then relaxed in r²SCAN+rVV10, with every atom free and the cell fixed, the tops by a climbing elastic band. The atom was also dropped on any of the usual sites that those lacked in r²SCAN+rVV10 itself. The path is the lowest over all those hops, which may be joined through copies by symmetry. Hops that looked far lower than the highest weren't climbed. No path was tried on which the atom stays behind in place of one of the sheet's, so a lower route may exist. The landings and the path were chosen on the coarser k-mesh. In choosing the deepest minimum, one more within 0.15 eV of the lowest was also compared on the finer one.", "lab_check": "The barriers are unchecked, as we found no measured one for a metal's passage through a known opening. Against related measurements, mostly on supported sheets or bulk crystals, r²SCAN+rVV10 missed two of our marks. Taking a top under the free atom's energy plus 0.3 eV as passable, it gave 4 of 5 reported outcomes (3 of them inferred with DFT's help), but not the only one that was blocked, Au at bilayer silica. For K on graphene it gave a binding 46% (0.46 eV) stronger, and a height just over 7% lower, than those on graphite, against marks of 25% and 7%. It met our marks on 6 bond lengths in graphene's holes (1.2% off on average; 4 are EXAFS fits of N-doped carbon powders) and on adatoms' sites and magnetism (5 of 6 right, but not Co's site).", "known_errors": "The search can miss a lower path or minimum. A second one, with other random starts and twice the effort, moved 5 of 58 random cases' barriers by over 0.1 eV: one down by 0.4 eV (53%), and four up by 8 to 14%. Another learned potential led DFT to a barrier over 0.1 eV lower in 2 of 27 (by 4 to 5%), and to such a deeper minimum in 1 of 28 (by 7% of its binding). Cells about twice as large moved 10 barriers by 0.05 eV on average (1.5% of their mean, but 45% of the smallest), and their binding energies by up to 7%, though the cases that depend most on the k-mesh weren't among them. In 4 cases VASP, on the same structures, differed by up to 0.02 eV in the barrier (at most 8%) and up to 0.13 eV in the binding energy (29% of that one).", "definitions": "A minimum counts if the guest has pulled none of the sheet's atoms from its place, or else only where no other was found. A landing is the lowest such one that an atom dropped from that side relaxed into, which can lie within the sheet, or at which the proposed paths stopped at over 2.2 Å from the middle on that side, if the way from there has the same top. A barrier is the path's top over that landing, so it leaves out the energy to get away again afterwards. The binding energy is the free atom's and the empty sheet's, less that of the deepest minimum that counts, which needn't lie on the path. A height is over the sheet's middle plane, as that lies about the atom. The solid metal is bcc Na.", "empty_sheet": {"cell": "W27Se54", "unstrained_lattice_constant_A": 3.299, "faces_are_alike": true, "widest_straight_channel_radius_to_the_nuclei_A": 1.94, "cell_moment_muB": {"r²SCAN+rVV10": 0.0, "HSE06+rVV10": 0.0, "rev-vdW-DF2": 0.0, "RPBE": 0.0, "r²SCAN+rVV10 in VASP": 0.0}, "highest_filled_and_lowest_empty_level_from_the_upper_vacuum_eV": {"r²SCAN+rVV10": [-5.44, -3.98], "HSE06+rVV10": [-5.65, -3.86]}}, "free_atom_moment_muB": {"r²SCAN+rVV10": 1.0, "HSE06+rVV10": 1.0, "rev-vdW-DF2": 1.0, "RPBE": 1.0, "r²SCAN+rVV10 in VASP": 1.0}, "energies": {"barrier_from_above_eV": {"r²SCAN+rVV10": 5.03, "HSE06+rVV10": 4.92, "rev-vdW-DF2": 5.02, "RPBE": 5.16, "r²SCAN+rVV10 in VASP": 5.0}, "binding_energy_eV": {"r²SCAN+rVV10": 1.1, "HSE06+rVV10": 1.05, "rev-vdW-DF2": 0.78, "RPBE": 0.43, "r²SCAN+rVV10 in VASP": 1.11}, "top_over_the_free_atom_eV": {"r²SCAN+rVV10": 3.93, "HSE06+rVV10": 3.87, "rev-vdW-DF2": 4.24, "RPBE": 4.72, "r²SCAN+rVV10 in VASP": 3.89}, "deepest_minimum_over_the_solid_metal_eV": {"r²SCAN+rVV10": 0.03}, "top_over_the_solid_metal_eV": {"r²SCAN+rVV10": 5.06}}, "agreement": {"barrier_from_above": "The 4 functionals span 0.24 eV (5% of r²SCAN+rVV10's value), and agree on the sign.", "binding_energy": "The 4 functionals span 0.67 eV (61% of r²SCAN+rVV10's value), and agree on the sign.", "top_over_the_free_atom": "The 4 functionals span 0.85 eV (22% of r²SCAN+rVV10's value), and agree on the sign."}, "rates": {"about": "log₁₀ of the passages a second of an atom at the upper landing, by Arrhenius's law with an assumed, and not calculated, attempt frequency of 10¹³ per second. It leaves out getting away on the far side, and the atom's leaving by easier ways.", "at_100_C": {"r²SCAN+rVV10": -54.9, "HSE06+rVV10": -53.4, "rev-vdW-DF2": -54.8, "RPBE": -56.7, "spread_in_decades": 3.2}, "at_400_C": {"r²SCAN+rVV10": -24.7, "HSE06+rVV10": -23.8, "rev-vdW-DF2": -24.6, "RPBE": -25.6, "spread_in_decades": 1.8}}, "landing_from_above": {"height_A": 3.7, "nearest_neighbours_A": {"Se": [2.86, 2.86, 2.86]}, "guest_hirshfeld_moment_muB": 0.0, "guest_bader_charge_e": 0.9, "largest_move_of_a_sheet_atom_A": 0.03, "cell_moment_muB": {"r²SCAN+rVV10": 1.0, "HSE06+rVV10": 1.0, "rev-vdW-DF2": 1.0, "RPBE": 1.0, "r²SCAN+rVV10 in VASP": 1.0}, "about_the_moments": "On the finer k-mesh r²SCAN+rVV10 gives the cell 0.56 μB, so these moments, and the splitting of any levels, come partly from the coarser one.", "highest_filled_and_lowest_empty_level_from_the_upper_vacuum_eV": {"r²SCAN+rVV10": [-3.37, -3.3], "HSE06+rVV10": [-3.45, -3.19]}}, "top_of_the_path": {"height_A": 0.2, "nearest_neighbours_A": {"W": [2.45, 2.95, 3.09, 3.38], "Se": [2.46, 2.53, 2.89, 3.01]}, "guest_hirshfeld_moment_muB": 0.01, "guest_bader_charge_e": 0.78, "sheet_bonds_opened": ["Se–W from 2.54 to 4.67 Å", "Se–W from 2.54 to 4.43 Å"], "sheet_bonds_made": ["Se–W from 4.22 to 2.62 Å", "Se–W from 4.22 to 2.62 Å"], "largest_move_of_a_sheet_atom_A": 1.75, "cell_moment_muB": {"r²SCAN+rVV10": 1.0, "HSE06+rVV10": 1.0, "rev-vdW-DF2": 1.0, "RPBE": 1.0, "r²SCAN+rVV10 in VASP": 1.0}, "highest_filled_and_lowest_empty_level_from_the_upper_vacuum_eV": {"r²SCAN+rVV10": [-4.92, -4.54], "HSE06+rVV10": [-5.15, -4.42]}, "energy_of_bending_the_sheet_alone_eV": 5.19}, "path": {"about": "From above to below, in r²SCAN+rVV10, without the finer mesh. Energies count from the landing from above, and the images' include the smearing's entropy.", "steps": [{"minimum_eV": 0.0, "height_A": 3.7, "nearest_neighbours_A": {"Se": [2.86, 2.86, 2.86]}}, {"hop": "not climbed, as it looked far lower than the highest"}, {"minimum_eV": 0.04, "height_A": 3.73, "nearest_neighbours_A": {"Se": [2.88, 2.88, 2.89]}}, {"hop": "climbed", "top_eV": 5.1, "images_height_A": [3.73, 3.66, 3.55, 1.71, 0.2, -0.91, -2.43, -3.6, -3.7], "images_eV": [0.04, 0.05, 2.94, 4.61, 5.1, 5.02, 3.95, 2.93, 0.0], "images_cell_moment_muB": [1.0, 1.0, 1.0, 1.0, 1.0, 1.0, 1.0, 1.0, 1.0]}, {"minimum_eV": 0.0, "height_A": -3.7, "nearest_neighbours_A": {"Se": [2.86, 2.86, 2.86]}}], "higher_paths_tops_eV": [6.19]}, "structures": {"about": "Cartesian positions in Å, from r²SCAN+rVV10, of the guest and of 24 of the sheet's atoms about its way.", "cell": [[15.143, 8.743, 0.0], [-15.143, 8.743, 0.0], [0.0, 0.0, 17.0]], "empty": ["W 3.37 1.94 0.00", "W 0.00 1.94 0.00", "Se 1.68 0.97 1.64", "Se 1.68 0.97 -1.64", "Se 0.00 3.89 1.64", "Se 0.00 3.89 -1.64", "W -3.36 -3.89 0.00", "Se -1.68 -4.86 1.64", "Se -1.68 -4.86 -1.64", "W 0.00 -3.89 0.00", "Se 1.68 -4.86 1.64", "Se 1.68 -4.86 -1.64", "W -1.68 -0.97 0.00", "Se 0.00 -1.94 1.64", "Se 0.00 -1.94 -1.64", "W 1.68 -0.97 0.00", "Se 3.37 -1.94 1.64", "Se 3.37 -1.94 -1.64", "W -5.05 -0.97 0.00", "Se -3.37 -1.94 1.64", "Se -3.37 -1.94 -1.64", "W -3.37 1.94 0.00", "Se -1.68 0.97 1.64", "Se -1.68 0.97 -1.64"], "landing_from_above": ["Na -1.68 -0.97 3.70", "W 3.37 1.95 0.00", "W 0.02 1.95 0.00", "Se 1.70 0.98 1.65", "Se 1.69 0.98 -1.64", "Se 0.01 3.90 1.64", "Se 0.00 3.89 -1.64", "W -3.36 -3.91 0.00", "Se -1.68 -4.87 1.65", "Se -1.68 -4.87 -1.64", "W 0.00 -3.91 0.00", "Se 1.69 -4.87 1.64", "Se 1.68 -4.86 -1.64", "W -1.68 -0.97 0.01", "Se 0.03 -1.96 1.63", "Se 0.01 -1.95 -1.62", "W 1.70 -0.96 0.00", "Se 3.38 -1.94 1.64", "Se 3.37 -1.94 -1.64", "W -5.07 -0.96 0.00", "Se -3.39 -1.96 1.63", "Se -3.37 -1.95 -1.62", "W -3.39 1.95 0.00", "Se -1.68 1.00 1.63", "Se -1.68 0.98 -1.62"], "top_of_the_path": ["Na -1.15 -1.43 0.23", "W 3.35 1.90 0.01", "W 0.02 2.08 0.01", "Se 1.66 0.90 1.62", "Se 1.65 0.88 -1.58", "Se 0.00 3.98 1.66", "Se 0.00 3.96 -1.67", "W -3.40 -3.94 0.01", "Se -1.63 -4.83 1.65", "Se -1.62 -4.81 -1.60", "W 0.20 -4.05 0.05", "Se 1.87 -4.99 1.68", "Se 1.83 -4.96 -1.65", "W -3.20 -0.10 -0.02", "Se 0.51 -2.22 1.87", "Se 0.37 -2.14 -1.66", "W 1.92 -1.13 0.04", "Se 3.60 -2.04 1.68", "Se 3.55 -2.03 -1.65", "W -5.46 -1.22 -0.01", "Se -3.61 -1.97 1.66", "Se -3.57 -1.99 -1.65", "W -3.35 2.42 -0.01", "Se -1.74 1.16 1.64", "Se -1.72 1.15 -1.64"]}, "run_times": ["relaxation with r²SCAN+rVV10 in our DFT code (3 atoms): 8 s on 8 vCPUs (AMD EPYC).", "starting structures, relaxed by the learned potential PET-MAD-S 1.6 (81 atoms): 60 s on 4 vCPUs (AMD EPYC).", "r²SCAN+rVV10 relaxations in our DFT code, with searches for lower electronic states, 7 runs (81 to 82 atoms): 211 to 998 s each on 16 vCPUs (AMD EPYC, Intel Xeon).", "a search for resting places and paths, by the learned potential PET-MAD-S 1.6 (82 atoms): 985 s on 8 vCPUs (AMD EPYC).", "r²SCAN+rVV10 climbing elastic band in our DFT code, with a search for lower electronic states at its top, 2 runs (82 atoms): 1,195 to 4,458 s each on 16 vCPUs (AMD EPYC).", "single points in our DFT code, with searches for lower electronic states, by r²SCAN+rVV10, rev-vdW-DF2, RPBE, 5 runs (1 to 82 atoms): 30 to 4,067 s each on 16 vCPUs (AMD EPYC, Intel Xeon Platinum 8488C).", "HSE06+rVV10 single point in our DFT code, started from r²SCAN+rVV10's, with searches for lower electronic states, 2 runs (82 atoms): 75 to 104 s each on one H100.", "single points in our DFT code, with searches for lower electronic states, by r²SCAN+rVV10 (81 atoms): 392 s on 16 vCPUs (AMD EPYC 9755).", "HSE06+rVV10 single point in our DFT code, started from r²SCAN+rVV10's, with searches for lower electronic states, 2 runs (1 to 81 atoms): 17 to 38 s each on one H200.", "r²SCAN+rVV10 relaxation of the solid metal in our DFT code (1 atoms): 9 s on 8 vCPUs (AMD EPYC)."]}